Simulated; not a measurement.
{"formula": "FeCo6", "space_group": "R-3m", "property": "plasma frequency and Fermi velocity", "method": {"name": "r²SCAN", "program": "The DFT code and BoltzTraP2 26.3.1", "known_error": "In our tests on 28 metals, its plasma frequencies missed the measured ones by 13% in the median and were mostly too high, most of all in the magnets Fe and FeSn, at 1.7 and 2.6 times the measured."}, "notes": ["BoltzTraP2 interpolated the bands from 2128 irreducible k-points. The sums over the Fermi surface are at 300 K, without spin–orbit coupling. The plasma frequency is Drude's, unscreened. All electrons are taken to have one mean free path λ, which isn't calculated. Correlations that make electrons heavier are left out.", "These are the figures of the magnetic order that is given, and can change much with that order.", "The remaining notes are on the crystal's structure and ground state.", "r²SCAN puts the magnetic metals Cr, Fe and Co too low in energy beside many of their compounds, so one that has been made can seem unstable, most of all where that element is among its competing phases.", "r²SCAN can give a metal moments that are too large, or that the real one lacks, and can choose the wrong order."], "values": {"plasma_frequency_eV": 7.32, "rms_fermi_velocity_1e5_m_per_s": 4.96, "resistivity_times_mean_free_path_1e-16_ohm_m2": 6.18, "lowest_plasma_frequency_eV": 7.05, "highest_plasma_frequency_eV": 7.45, "resistivity_times_mean_free_path_along_best_axis_1e-16_ohm_m2": 5.93, "resistivity_times_mean_free_path_along_worst_axis_1e-16_ohm_m2": 6.75, "spin_polarisation_of_current_percent": 55}, "structure": {"cell": {"a": 3.974, "c": 17.028}, "sites": [["Fe", "3a", 0, 0, 0], ["Co", "6c", 0, 0, 0.1428], ["Co", "6c", 0, 0, 0.286], ["Co", "6c", 0, 0, 0.4296]], "relaxed_in": "r²SCAN", "starting_structure": "a calculated one from the Alexandria database"}, "ground_state": {"method": "r²SCAN", "program": "dft", "energy_above_hull_meV_per_atom": 10, "magnetic_order": "ferromagnetic"}, "notes_on_the_results": {"notes": ["The plasma frequency is 7.45 eV in the ab plane and 7.05 along c, with a root mean square of 7.32.", "The resistivity times λ is 5.93 × 10⁻¹⁶ Ω m² in the ab plane and 6.75 along c, with a harmonic mean of 6.18.", "The mean plasma frequency is 6.43 eV for the majority spin and 3.48 eV for the minority spin, which add in squares. In these sums the two spins have 0.13 and 0.80 states per eV and atom, with root-mean-square velocities of 11.7 and 2.55 × 10⁵ m/s. With one relaxation time, the current's spin polarisation is 55%, in favour of the majority spin."]}, "run_times": {"this_property": ["r²SCAN single point with band energies, 12 runs (7 atoms, 1,323 k-points, spin-polarised): from 12 s (bands at 425 k-points) to 25 s (bands at 426 k-points) on 16 vCPUs, summing to 3.5 min.", "BoltzTraP2, band interpolation and Boltzmann transport, 4 runs (7 atoms): from 38 s (14 bands, 290 irreducible k-points) to 82 s (15 bands, 2,128 irreducible k-points) on 4 vCPUs (AMD EPYC), summing to 3.4 min.", "Together these used 69 vCPU-minutes."]}}